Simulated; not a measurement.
{"series": "A free film of polar orthorhombic (Pca2₁) ZrO2 with (111) faces, 5 layers of cations thick, in a 1×2 cell, at its crystal's own lattice, with n × (F⁻ added on the polarisation's positive face and O replaced by F on its negative one) in the cell", "what_changes": "the number n", "about": "These values are gathered from the members' own records, and the series may have further members that aren't given here. A pair of members is compared in the methods that have both. The methods disagree on it if two put it in opposite orders, each by more than any stated margin, and it's otherwise too close to tell if one is within that margin. Signs are counted likewise. A percentage is null where the mean size is within the margin. Agreement between methods doesn't show that they're right.", "quantities": [{"quantity": "the film's energy over the compound's usual crystal, against free HF and H2O at 0 K, in meV per cation", "methods_and_checks": ["Single points, in VASP unless another code is named, on r²SCAN+rVV10 structures that the learned potential PET-MAD searched, at 0 K with static nuclei. One-shot HSE06 is HSE06's energy and levels on r²SCAN+rVV10's orbitals, without self-consistency. It hasn't been checked against measurements. A search with twice the effort, from another seed, found a lower form, by over 0.02 J/m², in 3 of 34 films with an ending or moved ions that keep their phase. The largest gain was 0.09 J/m², or 8% of their mean surface energy. The records give the forms so found, but a film with no such start may have missed as much."], "members": [{"member": "n = 1", "note": "Its faces have over 11 μC/cm² of uncancelled charge.", "r²SCAN+rVV10": 395.4, "r²SCAN": 344.8, "PBEsol": 338.3, "LDA": 386.8, "one-shot HSE06": 331.7}, {"member": "n = 3", "note": "Its faces have over 11 μC/cm² of uncancelled charge.", "r²SCAN+rVV10": 256.6, "r²SCAN": 216.3, "PBEsol": 221.1, "LDA": 250.0, "one-shot HSE06": 227.0}], "agreement": {"margin": 3.0, "all methods": {"on_each_member's_sign": {"agree": 2, "disagree": 0}, "on_each_pair's_order": {"agree": 1, "disagree": 0}}, "r²SCAN against r²SCAN+rVV10": {"on_each_member's_sign": {"agree": 2, "disagree": 0}, "on_each_pair's_order": {"agree": 1, "disagree": 0}, "mean_difference": -45.4, "mean_absolute_difference_as_percent_of_the_mean_size": 13.9, "mean_absolute_difference_in_changes_between_members_as_percent_of_their_mean_size": 7.4}, "PBEsol against r²SCAN+rVV10": {"on_each_member's_sign": {"agree": 2, "disagree": 0}, "on_each_pair's_order": {"agree": 1, "disagree": 0}, "mean_difference": -46.3, "mean_absolute_difference_as_percent_of_the_mean_size": 14.2, "mean_absolute_difference_in_changes_between_members_as_percent_of_their_mean_size": 15.6}, "LDA against r²SCAN+rVV10": {"on_each_member's_sign": {"agree": 2, "disagree": 0}, "on_each_pair's_order": {"agree": 1, "disagree": 0}, "mean_difference": -7.6, "mean_absolute_difference_as_percent_of_the_mean_size": 2.3, "mean_absolute_difference_in_changes_between_members_as_percent_of_their_mean_size": 1.4}, "one-shot HSE06 against r²SCAN+rVV10": {"on_each_member's_sign": {"agree": 2, "disagree": 0}, "on_each_pair's_order": {"agree": 1, "disagree": 0}, "mean_difference": -46.7, "mean_absolute_difference_as_percent_of_the_mean_size": 14.3, "mean_absolute_difference_in_changes_between_members_as_percent_of_their_mean_size": 24.6}}}, {"quantity": "the film's gap, in eV", "methods_and_checks": ["Single points, in VASP unless another code is named, on r²SCAN+rVV10 structures that the learned potential PET-MAD searched, at 0 K with static nuclei. One-shot HSE06 is HSE06's energy and levels on r²SCAN+rVV10's orbitals, without self-consistency. The crystals' ionisation energies in HSE06, one-shot or self-consistent, against 9 from photoemission on oxides and GaN: 7% off on average (our mark is 10%), and 3 are too large in size; the changes between them are 71% off (mark 50%), and 24 of 27 go the right way. This missed our marks. A search with twice the effort, from another seed, found a lower form, by over 0.02 J/m², in 3 of 34 films with an ending or moved ions that keep their phase. The largest gain was 0.09 J/m², or 8% of their mean surface energy. The records give the forms so found, but a film with no such start may have missed as much. One-shot gaps are wider than self-consistent ones by 10% in TiO2, 32% in CeO2, and within 5% of them in our other compounds that had both."], "members": [{"member": "n = 1", "note": "Its faces have over 11 μC/cm² of uncancelled charge.", "r²SCAN+rVV10": 3.6, "one-shot HSE06": 4.81}, {"member": "n = 3", "note": "Its faces have over 11 μC/cm² of uncancelled charge.", "r²SCAN+rVV10": 4.01, "one-shot HSE06": 5.21}], "agreement": {"margin": 0.05, "one-shot HSE06 against r²SCAN+rVV10": {"on_each_member's_sign": {"agree": 2, "disagree": 0}, "on_each_pair's_order": {"agree": 1, "disagree": 0}, "mean_difference": 1.2, "mean_absolute_difference_as_percent_of_the_mean_size": 31.7, "mean_absolute_difference_in_changes_between_members_as_percent_of_their_mean_size": 2.4}}}, {"quantity": "the energy of the change from the bare film, against free HF and H2O at 0 K, in eV for each pair of charges", "methods_and_checks": ["Single points, in VASP unless another code is named, on r²SCAN+rVV10 structures that the learned potential PET-MAD searched, at 0 K with static nuclei. One-shot HSE06 is HSE06's energy and levels on r²SCAN+rVV10's orbitals, without self-consistency. It hasn't been checked against measurements. A search with twice the effort, from another seed, found a lower form, by over 0.02 J/m², in 3 of 34 films with an ending or moved ions that keep their phase. The largest gain was 0.09 J/m², or 8% of their mean surface energy. The records give the forms so found, but a film with no such start may have missed as much."], "members": [{"member": "n = 1", "note": "Its faces have over 11 μC/cm² of uncancelled charge.", "r²SCAN+rVV10": -3.727, "r²SCAN": -3.612, "PBEsol": -3.31, "LDA": -3.656, "one-shot HSE06": -3.455}, {"member": "n = 3", "note": "Its faces have over 11 μC/cm² of uncancelled charge.", "r²SCAN+rVV10": -3.092, "r²SCAN": -2.918, "PBEsol": -2.665, "LDA": -3.043, "one-shot HSE06": -2.547}], "agreement": {"margin": 0.03, "all methods": {"on_each_member's_sign": {"agree": 2, "disagree": 0}, "on_each_pair's_order": {"agree": 1, "disagree": 0}}, "r²SCAN against r²SCAN+rVV10": {"on_each_member's_sign": {"agree": 2, "disagree": 0}, "on_each_pair's_order": {"agree": 1, "disagree": 0}, "mean_difference": 0.144, "mean_absolute_difference_as_percent_of_the_mean_size": 4.2, "mean_absolute_difference_in_changes_between_members_as_percent_of_their_mean_size": 9.3}, "PBEsol against r²SCAN+rVV10": {"on_each_member's_sign": {"agree": 2, "disagree": 0}, "on_each_pair's_order": {"agree": 1, "disagree": 0}, "mean_difference": 0.422, "mean_absolute_difference_as_percent_of_the_mean_size": 12.4, "mean_absolute_difference_in_changes_between_members_as_percent_of_their_mean_size": 1.6}, "LDA against r²SCAN+rVV10": {"on_each_member's_sign": {"agree": 2, "disagree": 0}, "on_each_pair's_order": {"agree": 1, "disagree": 0}, "mean_difference": 0.06, "mean_absolute_difference_as_percent_of_the_mean_size": 1.8, "mean_absolute_difference_in_changes_between_members_as_percent_of_their_mean_size": 3.5}, "one-shot HSE06 against r²SCAN+rVV10": {"on_each_member's_sign": {"agree": 2, "disagree": 0}, "on_each_pair's_order": {"agree": 1, "disagree": 0}, "mean_difference": 0.408, "mean_absolute_difference_as_percent_of_the_mean_size": 12.0, "mean_absolute_difference_in_changes_between_members_as_percent_of_their_mean_size": 43.0}}}, {"quantity": "the vacuum's level beside the polarisation's negative face, over that beside its positive one, in eV", "methods_and_checks": ["Single points, in VASP unless another code is named, on r²SCAN+rVV10 structures that the learned potential PET-MAD searched, at 0 K with static nuclei. One-shot HSE06 is HSE06's energy and levels on r²SCAN+rVV10's orbitals, without self-consistency. It hasn't been checked against measurements. A search with twice the effort, from another seed, found a lower form, by over 0.02 J/m², in 3 of 34 films with an ending or moved ions that keep their phase. The largest gain was 0.09 J/m², or 8% of their mean surface energy. The records give the forms so found, but a film with no such start may have missed as much."], "members": [{"member": "n = 1", "note": "Its faces have over 11 μC/cm² of uncancelled charge.", "r²SCAN+rVV10": 0.53, "r²SCAN": 0.52, "PBEsol": 0.48, "LDA": 0.49}, {"member": "n = 3", "note": "Its faces have over 11 μC/cm² of uncancelled charge.", "r²SCAN+rVV10": -0.38, "r²SCAN": -0.38, "PBEsol": -0.34, "LDA": -0.33}], "agreement": {"margin": 0.05, "all methods": {"on_each_member's_sign": {"agree": 2, "disagree": 0}, "on_each_pair's_order": {"agree": 1, "disagree": 0}}, "r²SCAN against r²SCAN+rVV10": {"on_each_member's_sign": {"agree": 2, "disagree": 0}, "on_each_pair's_order": {"agree": 1, "disagree": 0}, "mean_difference": -0.005, "mean_absolute_difference_as_percent_of_the_mean_size": 1.1, "mean_absolute_difference_in_changes_between_members_as_percent_of_their_mean_size": 1.1}, "PBEsol against r²SCAN+rVV10": {"on_each_member's_sign": {"agree": 2, "disagree": 0}, "on_each_pair's_order": {"agree": 1, "disagree": 0}, "mean_difference": -0.005, "mean_absolute_difference_as_percent_of_the_mean_size": 9.9, "mean_absolute_difference_in_changes_between_members_as_percent_of_their_mean_size": 9.9}, "LDA against r²SCAN+rVV10": {"on_each_member's_sign": {"agree": 2, "disagree": 0}, "on_each_pair's_order": {"agree": 1, "disagree": 0}, "mean_difference": 0.005, "mean_absolute_difference_as_percent_of_the_mean_size": 9.9, "mean_absolute_difference_in_changes_between_members_as_percent_of_their_mean_size": 9.9}}}, {"quantity": "the polar shift in the film's middle, as a percentage of the crystal's", "methods_and_checks": ["Single points, in VASP unless another code is named, on r²SCAN+rVV10 structures that the learned potential PET-MAD searched, at 0 K with static nuclei. One-shot HSE06 is HSE06's energy and levels on r²SCAN+rVV10's orbitals, without self-consistency. It hasn't been checked against measurements. A search with twice the effort, from another seed, found a lower form, by over 0.02 J/m², in 3 of 34 films with an ending or moved ions that keep their phase. The largest gain was 0.09 J/m², or 8% of their mean surface energy. The records give the forms so found, but a film with no such start may have missed as much."], "members": [{"member": "n = 1", "note": "Its faces have over 11 μC/cm² of uncancelled charge.", "r²SCAN+rVV10": 88.0}, {"member": "n = 3", "note": "Its faces have over 11 μC/cm² of uncancelled charge.", "r²SCAN+rVV10": 129.0}]}]}